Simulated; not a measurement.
{"formula": "NiNSe", "space_group": "P2_1/c", "property": "magnetic ground state among collinear orders", "method": {"name": "r²SCAN+rVV10", "program": "dft", "known_error": "On metals of V to Ni other than oxides and halides in our tests, it told rightly whether a magnet has a net moment or is an antiferromagnet in 82 of 96, made strong magnets' net moments 14% too large on average, and gave moments to 13 of 22 that have no magnetic order. Its competing phases and elements may have used any of our builds. Put on one zero, their energies agreed within 0.13 meV per atom in nine of ten, but about one magnetic run in fifty ended in another state."}, "values": {"magnetic_order": "none", "kind_of_order_is_decided_in_this_method": true, "net_moment_μB_per_formula_unit": 0.0}, "structure": {"cell": {"a": 10.085, "b": 3.227, "c": 6.411, "beta": 95.3}, "sites": [["Ni", "4e", 0.072, 0.2499, 0.3856], ["N", "4e", 0.4581, 0.057, 0.4474], ["Se", "4e", 0.1618, 0.7501, 0.1488]], "relaxed_in": "r²SCAN+rVV10", "starting_structure": "a calculated one from the Alexandria database"}, "ground_state": {"method": "r²SCAN+rVV10", "program": "dft", "energy_above_hull_meV_per_atom": 130}, "notes_on_the_results": {"notes": ["No lower state came from starting with parallel or opposed spins."]}}